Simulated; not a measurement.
{"formula": "Y2Pd4Zn3", "space_group": "Cmce", "property": "relaxed structure and formation energy", "method": {"name": "r²SCAN", "program": "dft", "known_error": "On alloys and other crystals with few anions or none in our tests, it missed measured formation enthalpies by 0.05 eV per atom and volumes by 1.5% on average. Its competing phases and elements may have used any of our builds. Put on one zero, their energies agreed within 0.13 meV per atom in nine of ten, but about one magnetic run in fifty ended in another state."}, "notes": ["A learned potential took the relaxation's first steps, and DFT finished it. No distortion of lower symmetry was looked for, except any that an order of spins or orbitals brings, so the crystal may be unstable against one.", "The hull is built from a list of measured and predicted phases of these elements, in the same method. Most of those were relaxed by a learned potential and then loosely by DFT, which in a few left the potential's cell as it was.", "In our tests the cohesive energies of 22 transition metals missed by 0.4 eV per atom on average, and a compound carries its elements' errors in proportion.", "The states at the Fermi level are averaged over about 0.1 eV.", "A label such as Pd1 counts that element's sites, in the structure's order.", "The formation energy is relative to hcp Y (ferromagnetic in r²SCAN, unlike the real metal; the moments lower that metal by about 40 meV per Y atom), fcc Pd (ferromagnetic in r²SCAN, unlike the real metal; the moments lower that metal by about 10 meV per Pd atom) and hcp Zn.", "Our list of phases has no other structure of this formula, so none was compared."], "values": {"formation_energy_eV_per_atom": -0.759, "energy_above_hull_meV_per_atom": 10, "cohesive_energy_eV_per_atom": 3.99, "band_gap_eV": 0.0, "states_at_fermi_level_per_eV_per_atom": 0.38, "unenhanced_sommerfeld_coefficient_mJ_per_K2_per_mol_of_atoms": 0.91, "density_g_per_cm3": 8.41, "volume_Å3_per_atom": 17.54, "magnetic_order": "none", "dimensions_of_bonding": 3, "is_polar": false, "nearest_neighbours_Å": {"Pd–Zn": 2.5, "Y–Pd": 2.97}, "neighbours": {"Y": "8 Pd at 2.97 to 3.24 Å, 7 Zn at 3.05 to 3.59 Å and 1 Y at 3.63 Å", "Pd1": "3 Zn (2 at 2.50 and 1 at 2.55 Å), 4 Pd (2 at 2.77 and 2 at 3.07 Å) and 4 Y (2 at 2.98 and 2 at 3.20 Å)", "Pd2": "5 Zn (2 at 2.59, 2 at 2.63 and 1 at 2.69 Å), 4 Y (2 at 2.97, 1 at 3.14 and 1 at 3.24 Å) and 2 Pd at 3.07 Å", "Zn1": "6 Pd (4 at 2.50 and 2 at 2.69 Å) and 4 Y at 3.31 Å", "Zn2": "5 Pd (1 at 2.55, 2 at 2.59 and 2 at 2.63 Å), 2 Zn at 2.77 Å and 4 Y (2 at 3.05 and 2 at 3.34 Å)"}, "lowest_mixture_of_other_formulas": [{"formula": "YPd2Zn", "space_group": "P6_3/mmc", "share_of_atoms": 0.667, "formation_energy_eV_per_atom": -0.82, "structure_is_by_analogy": true}, {"formula": "YPd2Zn3", "space_group": "P6/mmm", "share_of_atoms": 0.333, "formation_energy_eV_per_atom": -0.668, "structure_is_by_analogy": true}], "energy_above_that_mixture_meV_per_atom": 10}, "structure": {"cell": {"a": 5.547, "b": 15.077, "c": 7.55}, "sites": [["Y", "8f", 0, 0.1133, 0.4187], ["Pd", "8e", 0.25, 0.4418, 0.25], ["Pd", "8f", 0, 0.178, 0.0232], ["Zn", "4a", 0, 0, 0], ["Zn", "8e", 0.25, 0.2727, 0.25]], "relaxed_in": "r²SCAN", "before_relaxation": {"source": "a calculated one from the Open Quantum Materials Database", "space_group": "Cmce", "cell": {"a": 5.604, "b": 15.129, "c": 7.642}, "sites": [["Y", "8f", 0, 0.1133, 0.4188], ["Pd", "8e", 0.25, 0.4434, 0.25], ["Pd", "8f", 0, 0.1775, 0.0236], ["Zn", "4a", 0, 0, 0], ["Zn", "8e", 0.25, 0.2727, 0.25]]}}, "notes_on_the_results": {"notes": ["The relaxed crystal is itself among the listed phases, one from OQMD.", "No lower state came from starting with parallel or opposed spins."]}, "run_times": {"relaxation_and_ground_state": ["The learned potential PET-MAD, first guess at the structure, which DFT may not use (18 atoms): 12 s on 4 vCPUs (AMD EPYC).", "r²SCAN single point, 8 runs (18 atoms): from 13 s (36 k-points, spin-polarised) to 75 s (120 k-points, spin-polarised, light settings) on 4 vCPUs, summing to 5.6 min.", "r²SCAN single point, 3 runs (spin-polarised, light settings): from 22 s to 39 s (both of those: 36 atoms, 60 k-points) on 16 vCPUs, summing to 85 s.", "r²SCAN relaxation (18 atoms, 120 k-points, 6 steps): 56 s on 4 vCPUs (Intel Xeon 6975P-C).", "r²SCAN single point with band energies (18 atoms, 160 k-points, bands at 134 k-points): 61 s on 4 vCPUs (AMD EPYC 9R45).", "Together these used 54 vCPU-minutes."]}}